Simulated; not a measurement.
{"material": "amorphous Zn₅₆Ga₂₉Zr₁₅ oxide", "nominal_atomic_percent": {"Ga": 12.64, "O": 56.43, "Zn": 24.4, "Zr": 6.54}, "how_its_cells_were_made": "The learned potential PET-MAD-S 1.6 cooled 6 melts of about 101 atoms (starting temperature 2900 to 3400 K) at 65 to 74 K/ps, with its pressure corrected to DFT's, to 45% of their starting temperature, and then to 300 K in a few ps. VASP, in r²SCAN+rVV10 without spin, then relaxed each glass's atoms and volume at 0 K. Springs kept the hot anions from pairing. So fast a quench leaves more disorder than a real glass has, and the composition may really crystallise or unmix.", "cell": "Number 2 of 6. One cell's values scatter about the glass's.", "atoms_in_the_cell": {"Ga": 14, "O": 58, "Zn": 25, "Zr": 6}, "structure": {"method": "A learned potential's quench, last relaxed in r²SCAN+rVV10 by our DFT code.", "cubic_cell_side_angstrom": 10.829, "positions_angstrom": {"Ga": [[10.04, 5.53, 5.81], [2.51, 4.04, 2.23], [3.45, 9.56, 4.74], [0.28, 0.01, 3.18], [6.37, 1.21, 3.7], [4.31, 1.52, 5.89], [4.98, 3.69, 4.13], [7.49, 7.63, 7.05], [9.39, 10.0, 5.8], [2.34, 8.89, 2.22], [1.3, 5.89, 9.67], [5.53, 5.19, 1.44], [8.98, 2.3, 1.92], [3.58, 4.04, 10.1]], "O": [[5.83, 5.21, 4.89], [9.42, 6.48, 2.9], [7.91, 8.94, 5.87], [3.66, 3.37, 5.49], [6.66, 7.46, 3.2], [3.52, 3.24, 8.5], [10.35, 9.71, 10.24], [0.74, 4.2, 9.33], [0.95, 4.71, 5.25], [8.25, 3.52, 9.62], [0.95, 7.25, 8.44], [9.97, 0.64, 1.79], [4.73, 1.09, 10.51], [9.85, 5.35, 7.66], [2.86, 9.26, 6.54], [4.99, 6.92, 1.2], [4.86, 8.35, 4.78], [8.05, 6.26, 5.94], [2.29, 2.6, 3.33], [5.99, 2.32, 5.2], [10.71, 9.78, 7.07], [7.4, 9.11, 0.63], [4.13, 9.69, 1.9], [10.65, 6.46, 10.71], [2.01, 0.42, 1.12], [2.39, 8.44, 0.33], [7.78, 0.07, 8.79], [1.39, 5.46, 2.24], [3.11, 5.82, 9.88], [2.45, 1.3, 6.36], [5.11, 2.22, 2.69], [2.51, 0.03, 9.02], [0.03, 1.56, 4.33], [0.15, 7.17, 5.34], [8.07, 2.13, 3.49], [2.68, 7.67, 3.65], [2.52, 3.31, 0.56], [5.72, 7.85, 7.36], [8.34, 8.04, 8.63], [0.47, 8.92, 2.14], [5.72, 4.92, 7.74], [7.02, 4.65, 2.29], [8.1, 2.98, 7.03], [7.62, 1.54, 0.86], [3.09, 6.27, 6.53], [5.13, 0.6, 7.35], [9.05, 4.38, 4.71], [4.45, 0.3, 4.49], [10.37, 1.79, 9.71], [10.72, 2.68, 6.64], [5.34, 4.05, 10.8], [10.16, 3.53, 1.4], [2.07, 10.32, 3.66], [9.9, 9.78, 4.1], [4.83, 9.07, 9.66], [4.17, 4.83, 2.77], [6.89, 10.41, 3.1], [8.35, 0.66, 5.9]], "Zn": [[6.6, 4.2, 9.19], [10.36, 5.43, 1.6], [1.53, 6.11, 4.03], [7.06, 1.11, 7.26], [0.36, 8.3, 0.29], [3.92, 1.41, 8.72], [1.53, 10.79, 7.38], [4.94, 6.75, 6.0], [6.84, 9.34, 9.69], [6.67, 9.04, 4.43], [3.89, 4.53, 7.13], [7.05, 4.5, 6.4], [8.36, 1.52, 9.93], [4.52, 7.05, 3.23], [8.28, 10.43, 1.6], [9.46, 9.8, 8.62], [9.71, 6.8, 8.98], [3.31, 0.97, 2.77], [4.66, 9.44, 7.69], [0.64, 3.03, 0.07], [3.98, 7.45, 10.46], [5.92, 8.82, 1.76], [0.35, 0.4, 0.1], [5.78, 2.17, 0.84], [10.25, 8.02, 3.51]], "Zr": [[1.65, 7.6, 6.68], [1.51, 2.74, 5.24], [9.13, 2.38, 5.24], [3.44, 10.39, 10.76], [7.7, 5.84, 3.72], [9.9, 3.41, 8.36]]}}, "density": {"method": "The volume that VASP's r²SCAN+rVV10 gave after the learned potential's quench.", "known_error": "It was 4% from the measured density (root mean square) in 45 oxide glasses and dense films.", "g_per_cm3": 5.34}, "thermal_conductivity": {"method": "Calculated by the harmonic theory of Allen and Feldman, in r²SCAN+rVV10 without spin, by our plane-wave PAW DFT code. That relaxed the cell's atoms again at its volume, to 0.003 eV/Å, and found its force constants by perturbation theory, at 500 eV and Γ. They were interpolated to 4×4×4 wavevectors, with the long-ranged forces of the Born charges. A mode's diffusivity sums its couplings to the others by the heat flux, and we gave that sum's delta function a Gaussian's standard deviation of 0.96 meV, which is four spacings of the lower half of the modes. The modes have Bose–Einstein statistics, and the structure is frozen at every temperature. Anharmonicity, the long free paths of sound waves, any electrons' heat and a film's interfaces are left out.", "known_error": "It usually reads low, and it failed its check on films. For about 55 bulk oxide glasses at room temperature, it gave a median 0.8 of the measured value, and 0.65 to 1.1 for eight in ten. About a quarter of those were measured as diffusivities, which we multiplied by our own heat capacities. For 19 oxide and nitride films the median was 0.8 too, but that range was 0.5 to 1.6, and it predicted the changes between one laboratory's films no better than assuming none. In–Zn and In–Ga–Zn oxides read 0.45 to 0.75, and no oxide of Hf or Zr could be checked. Other temperatures are nearly unchecked, and the cold values can be much lower still, as Si₃N₄'s was at 100 K.", "at_300_k_w_per_m_k": 0.807, "along_x_y_and_z_at_300_k_w_per_m_k": [0.843, 0.786, 0.79], "by_temperature_w_per_m_k": {"100 K": 0.474, "150 K": 0.61, "200 K": 0.7, "250 K": 0.763, "300 K": 0.807, "400 K": 0.86, "500 K": 0.889, "600 K": 0.907}}, "dielectric_response": {"method": "Perturbation theory in r²SCAN+rVV10 by our DFT code, on a shifted 2×2×2 mesh, with the ions' part from the harmonic modes at Γ. One soft mode can dominate that part in a cell.", "known_error": "These weren't themselves checked against measurements. In 356 oxide cells both constants were a median 2% above those of a method in VASP, whose static constant erred by about 25% against measured oxides. That one was 1.6 to 1.8 times too high for five of nine films with much La or Zr, and only 0.4 to 0.6 of the four highest measured constants, those of Nb₂O₅, SrTa₂O₆, LaLuO₃ and a bismuth borate.", "electronic_dielectric_constant": 3.96, "static_dielectric_constant": 14.6, "mean_born_charges_e": {"Ga": 2.92, "O": -2.12, "Zn": 2.14, "Zr": 4.81}}, "run_times": ["r²SCAN+rVV10 relaxation, perturbation theory with a field and Allen–Feldman sums in our DFT code (103 atoms): 587 s on 16 vCPUs (AMD EPYC)."]}